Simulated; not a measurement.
{"formula": "RbAc(SeO3)2", "space_group": "Cc", "property": "electric field gradients and quadrupole couplings", "method": {"name": "r²SCAN", "program": "dft", "known_error": "In our tests on 74 crystals, 83 quadrupole couplings of various elements lay typically 10% from the measured ones, and within 25% four times in five, though small ones can be far off."}, "notes": ["The gradients are for atoms at rest. Vzz is the tensor's principal value of largest size. A coupling is the size of eQVzz/h, for the isotope's tabulated quadrupole moment Q (Stone, IAEA, INDC(NDS)-0833, 2021). A site's number counts its element's sites in the structure's order.", "We haven't compared a gradient at Ac with measurement, so the known error doesn't cover it.", "The values leave out spin–orbit coupling.", "The remaining notes are on the crystal's structure and ground state.", "The gap in r²SCAN is typically 20 to 30% too narrow, by our tests."], "caution": "The crystal's structure or ground state is in some doubt; see the notes after the results.", "values": {"sites": {"Rb": {"Vzz_1e21_V_per_m2": -4.77, "asymmetry": 0.75, "Vzz_axis": "at 14° to its shortest bond (to O)", "isotope": "87Rb", "quadrupole_coupling_size_MHz": 15.4, "highest_NQR_line_MHz": 8.39}, "Ac": {"Vzz_1e21_V_per_m2": 18.7, "asymmetry": 0.6}, "Se1": {"Vzz_1e21_V_per_m2": -34.7, "asymmetry": 0.19}, "Se2": {"Vzz_1e21_V_per_m2": -35.1, "asymmetry": 0.2}, "O1": {"Vzz_1e21_V_per_m2": 13.1, "asymmetry": 0.08, "isotope": "17O", "quadrupole_coupling_size_MHz": 8.12, "highest_NQR_line_MHz": 2.43}, "O2": {"Vzz_1e21_V_per_m2": 13.3, "asymmetry": 0.16, "isotope": "17O", "quadrupole_coupling_size_MHz": 8.21, "highest_NQR_line_MHz": 2.45}, "O3": {"Vzz_1e21_V_per_m2": 13.8, "asymmetry": 0.1, "isotope": "17O", "quadrupole_coupling_size_MHz": 8.53, "highest_NQR_line_MHz": 2.55}, "O4": {"Vzz_1e21_V_per_m2": 13.6, "asymmetry": 0.13, "isotope": "17O", "quadrupole_coupling_size_MHz": 8.4, "highest_NQR_line_MHz": 2.51}, "O5": {"Vzz_1e21_V_per_m2": 13.3, "asymmetry": 0.18, "isotope": "17O", "quadrupole_coupling_size_MHz": 8.2, "highest_NQR_line_MHz": 2.45}, "O6": {"Vzz_1e21_V_per_m2": 13.2, "asymmetry": 0.05, "isotope": "17O", "quadrupole_coupling_size_MHz": 8.16, "highest_NQR_line_MHz": 2.45}}}, "structure": {"cell": {"a": 8.68, "b": 11.241, "c": 8.061, "beta": 104.14}, "sites": [["Rb", "4a", 0, 0.1612, 0], ["Ac", "4a", 0.0241, 0.4326, 0.5735], ["Se", "4a", 0.2296, 0.119, 0.6453], ["Se", "4a", 0.3192, 0.3772, 1.0037], ["O", "4a", 0.1197, 0.3877, 0.8969], ["O", "4a", 0.2107, 0.2582, 0.5649], ["O", "4a", 0.2391, 0.0294, 0.4797], ["O", "4a", 0.3131, 0.4709, 0.1664], ["O", "4a", 0.3334, 0.2404, 0.0926], ["O", "4a", 0.4291, 0.111, 0.7517]], "relaxed_in": "r²SCAN", "starting_structure": "a guess, made by putting other elements into another crystal's structure, and relaxing or resizing it with learned potentials"}, "ground_state": {"method": "r²SCAN", "program": "dft", "energy_above_hull_meV_per_atom": 6, "magnetic_order": "none"}, "notes_on_the_results": {"notes": ["The remaining notes are on the crystal's structure and ground state.", "The crystal's relaxation moved far from the starting structure."]}, "run_times": {"this_property": ["r²SCAN single point with electric field gradients (20 atoms, 135 k-points): 31 s on 16 vCPUs (Intel Xeon)."]}}